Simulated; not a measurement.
{"formula": "Mn2TaGa", "space_group": "P4/mmm", "property": "relaxed structure and formation energy", "method": {"name": "r²SCAN", "program": "dft", "known_error": "On magnetic metals in our tests, it missed measured formation enthalpies by 0.08 eV per atom and volumes by 2% on average. Its competing phases and elements may have used any of our builds. Put on one zero, their energies agreed within 0.13 meV per atom in nine of ten, but about one magnetic run in fifty ended in another state."}, "notes": ["A learned potential took the relaxation's first steps, and DFT finished it. No distortion of lower symmetry was looked for, except any that an order of spins or orbitals brings, so the crystal may be unstable against one.", "The values with spin–orbit coupling rest on a further run, with no atom moved and the spins started along c. All the others leave it out.", "The hull is built from a list of measured and predicted phases of these elements, in the same method. Most of those were relaxed by a learned potential and then loosely by DFT, which in a few left the potential's cell as it was.", "In our tests the cohesive energies of 22 transition metals missed by 0.4 eV per atom on average, and a compound carries its elements' errors in proportion.", "The states at the Fermi level are averaged over about 0.1 eV.", "The magnetic orders were compared without spin–orbit coupling, which is strong on Ta, and can change which is lowest.", "r²SCAN can give a metal moments that are too large, or that the real one lacks, and can choose the wrong order.", "r²SCAN's large moments on Mn made several metals' volumes over 5% too large in our tests."], "structure": {"cell": {"a": 3.244, "c": 5.596}, "sites": [["Mn", "2g", 0, 0, 0.2541], ["Ta", "1c", 0.5, 0.5, 0], ["Ga", "1d", 0.5, 0.5, 0.5]], "relaxed_in": "r²SCAN", "before_relaxation": {"source": "a calculated one from the Alexandria database", "space_group": "P4/mmm", "cell": {"a": 3.106, "c": 5.672}, "sites": [["Mn", "2g", 0, 0, 0.2591], ["Ta", "1c", 0.5, 0.5, 0], ["Ga", "1d", 0.5, 0.5, 0.5]]}}, "values": {"formation_energy_eV_per_atom": -0.157, "energy_above_hull_meV_per_atom": 62, "cohesive_energy_eV_per_atom": 4.47, "band_gap_eV": 0.0, "states_at_fermi_level_per_eV_per_atom": 0.58, "unenhanced_sommerfeld_coefficient_mJ_per_K2_per_mol_of_atoms": 1.38, "density_g_per_cm3": 10.16, "volume_Å3_per_atom": 14.73, "magnetic_order": "antiferromagnetic", "kind_of_order_is_decided_in_this_method": true, "net_moment_μB_per_formula_unit": 0.0, "formation_energy_with_spin_orbit_eV_per_atom": -0.159, "band_gap_with_spin_orbit_eV": 0.0, "states_at_fermi_level_with_spin_orbit_per_eV_per_atom": 0.59, "dimensions_of_bonding": 3, "is_polar": false, "nearest_neighbours_Å": {"Mn–Ga": 2.68, "Mn–Ta": 2.7}, "neighbours": {"Mn": "4 Ga at 2.68 Å, 4 Ta at 2.70 Å and 2 Mn at 2.75 and 2.84 Å", "Ta": "8 Mn at 2.70 Å, 2 Ga at 2.80 Å and 4 Ta at 3.24 Å", "Ga": "8 Mn at 2.68 Å and 2 Ta at 2.80 Å"}, "shortest_distances_of_other_pairs_Å": {"Ga–Ga": 3.24}, "lowest_mixture_of_other_formulas": [{"formula": "Mn3Ga", "space_group": "I4/mmm", "share_of_atoms": 0.556, "formation_energy_eV_per_atom": -0.172, "structure_is_from": "the Materials Project"}, {"formula": "Ta3Ga2", "space_group": "P4/mbm", "share_of_atoms": 0.278, "formation_energy_eV_per_atom": -0.364, "structure_is_from": "the Materials Project"}, {"formula": "TaMn", "space_group": "Pm-3m", "share_of_atoms": 0.167, "formation_energy_eV_per_atom": -0.131, "structure_is_by_analogy": true}], "energy_above_that_mixture_meV_per_atom": 62}, "notes_on_the_results": {"notes": ["The formation energy is relative to antiferromagnetic δ-Mn (lower in r²SCAN than its usual form), bcc Ta and α-Ga.", "Another structure of this formula, one from the Materials Project in space group Fm-3m, lies 6 meV per atom above the crystal."]}, "run_times": {"relaxation_and_ground_state": ["The learned potential PET-OMat, first guess at the structure, which DFT may not use (4 atoms): 15 s on 4 vCPUs (AMD EPYC).", "r²SCAN single point, 3 runs (4 atoms, spin-polarised): from 10 s to 56 s (both of those: 512 k-points, light settings) on 4 vCPUs (Intel Xeon), summing to 82 s.", "r²SCAN relaxation, 2 runs (4 atoms, spin-polarised): 25 s (720 k-points, 7 steps) and 40 s (640 k-points, 6 steps) on 4 vCPUs (Intel Xeon).", "r²SCAN relaxation, 3 runs (spin-polarised): from 8 s (8 atoms, 324 k-points, 6 steps) to 27 s (4 atoms, 3,584 k-points, 5 steps) on 16 vCPUs (Intel Xeon), summing to 56 s.", "r²SCAN single point, 20 runs (spin-polarised): from 7 s (4 atoms, 512 k-points, light settings) to 23 s (8 atoms, 726 k-points) on 4 vCPUs (Intel Xeon), summing to 4.6 min.", "r²SCAN single point with band energies (8 atoms, 726 k-points, bands at 168 k-points, spin-polarised): 16 s on 16 vCPUs (Intel Xeon).", "r²SCAN single point with density of states (8 atoms, 243 k-points, 1,944-point k-mesh for the density of states, spin-polarised): 8 s on 16 vCPUs (Intel Xeon).", "r²SCAN+SOC single point with density of states (8 atoms, 243 k-points, 1,944-point k-mesh for the density of states): 83 s on 16 vCPUs (Intel Xeon).", "Together these used 73 vCPU-minutes."]}}